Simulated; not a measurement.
{"property": "adsorption energy", "adsorbate": "Hf(NMe2)4", "adsorbate_name": "tetrakis(dimethylamido)hafnium", "adsorbate_formula": "C8H24HfN4", "surface": "bare rutile GeO₂(110)", "series": ["Adsorption of Hf(NMe2)4 on the bare (110) faces of rutile oxides, changing the metal"], "definition": "The energy of the slab with one adsorbate, less those of the relaxed clean slab and the free adsorbate, so that a negative one means binding. It has no zero-point, thermal or spin–orbit term.", "method": "Plane-wave PAW DFT, with a dipole correction and Gaussian smearing of 0.01 eV, extrapolated to none. r²SCAN+rVV10 relaxed the slabs at a cutoff of 570 eV with the Γ point. rev-vdW-DF2, RPBE-D3, HSE06-D3 and ωB97M-V are self-consistent single points on those structures, at 510 eV (570 for ωB97M-V). D3 is the dftd3 library's, with zero damping for RPBE and Becke–Johnson damping for HSE06. The free adsorbate is in a box, at Γ, relaxed from a conformer that the learned potential OrbMol chose. The DFT code's cutoffs are the middle of a smooth edge, and its single points have its search for lower electronic states. The slab's runs have no spin, and that with the adsorbate was tested for a magnetic state.", "slab": "The slab was cut from the bulk crystal, with 4 trilayers, of which the lowest 2 are held. Its back is bare and relaxed. Its cell has 96 O and 48 Ge, and one adsorbate on one side, which is 0.93 per nm².", "search": "The learned potential PET-MAD with D3 and another learned potential proposed poses from 240 starts and 48 further moves. DFT took a few steps in 13 trials, and went on to relax 4. The search was for the whole molecule, and didn't look for its reactions, whose products may lie much lower. Starts were put in contact, so a barrier may lie between the gas and a structure here.", "known_errors": "Against 25 measured energies of small molecules on bare MgO, TiO₂ and ZnO, r²SCAN+rVV10 passed our check. It missed them by 0.12 eV on average (20% of their mean), always binding too strongly, and changes between like cases by 0.08 eV (23%). The other methods' errors in the energies were 9% in rev-vdW-DF2, 17% in RPBE-D3, 24% in HSE06-D3 and 19% in ωB97M-V. None of those adsorbates had Hf, so this case counts as unchecked. In 76 adsorptions of molecules on silicon and, less often, its oxide and nitride, mostly weak ones, the mean differences from our values corrected to CCSD(T) were 8% (0.05 eV) for r²SCAN+rVV10, 10% for rev-vdW-DF2, 12% for ωB97M-V, 15% for RPBE-D3 and 17% for HSE06-D3. In 70 random cases, two searches that were at least as thorough as this one differed by over 0.05 eV in five (by up to 1.2 eV, or about 50%), and in a sixth only one of them found a minimum with the molecule whole. So a lower structure is missed in a few per cent or more. In 25 cases, 1.3 to 2 times the area moved the energy by 0.02 eV on average (1%), and 0.19 at most. In 27 cases on nine crystalline faces, a slab half as thick again moved it by 0.01 eV on average (1%) and 0.08 at most, but on rutile TiO₂(110) the thickness moved it by up to 0.3 eV (12%).", "notes": ["Binding on this face changes with the number of layers. On the bare slab, split water is bound about 0.1 eV (7%) more weakly than with five or six."], "adsorption_energy_eV": {"r²SCAN+rVV10": -2.5, "rev-vdW-DF2": -2.05, "RPBE-D3": -1.85, "HSE06-D3": -2.2, "ωB97M-V": -1.97}, "agreement": "The 5 functionals agree on the sign. They span 0.65 eV, or 26% of r²SCAN+rVV10's value.", "lower_product_from_another_start": {"about": "So in r²SCAN+rVV10 the whole adsorbate is at best metastable. The barrier to this wasn't calculated and may be high, and other products may lie lower.", "binding": "It is split into C6H18HfN3 (bonded to the surface's Ge and O) and C2H6N (bonded to the surface's Ge). Within the adsorbate 1 Hf–N bond opened. Within the slab 1 Ge–O bond opened.", "energy_from_the_same_zero_eV": {"r²SCAN+rVV10": -4.62, "rev-vdW-DF2": -3.95, "RPBE-D3": -3.6, "HSE06-D3": -4.6, "ωB97M-V": -5.01}}, "log10_of_the_desorption_rate_per_s": {"about": "Only an estimate, which takes the binding energy for the barrier. Its prefactor of 1e16 per second is assumed, and could be off by two or three powers of ten. Each 0.1 eV of error in the energy is about another, and r²SCAN+rVV10 mostly binds too strongly, so the true rate is probably higher, and may lie outside the range. A reaction may come first.", "150 °C": {"r²SCAN+rVV10": -14, "range_over_the_functionals": [-14, -6]}, "300 °C": {"r²SCAN+rVV10": -6, "range_over_the_functionals": [-6, 0]}}, "in_r²SCAN+rVV10": {"geometry": {"about": "A bond here is a distance within 0.4 Å of the sum of two covalent radii, or 0.3 Å with H.", "binding": "Its Hf is bonded to 2 O of the surface; 1 of its H is bonded to 1 Ge of the surface.", "bonds_to_the_surface": {"adsorbate Hf (which had bonds to 4 N) to surface O (which had bonds to 2 Ge)": {"ang": [2.4, 2.41], "bond_index_ICOBI": [0.29, 0.28]}, "adsorbate H (which had bonds to 1 C) to surface Ge (which had bonds to 5 O)": {"ang": [1.77], "bond_index_ICOBI": [0.23]}}, "height_of_its_lowest_C_over_the_outermost_O_ang": 1.51, "its_most_changed_bonds_free_and_adsorbed_ang": {"Hf–N": [[2.034, 2.212], [2.034, 2.191], [2.034, 2.056], [2.035, 2.032]], "C–H": [[1.101, 1.184], [1.1, 1.163], [1.1, 1.157], [1.101, 1.125]], "C–N": [[1.445, 1.378], [1.449, 1.391], [1.445, 1.402], [1.449, 1.43]]}, "largest_move_in_the_slab_but_for_H_ang": {"Ge": 0.15}, "shortest_distance_to_its_periodic_images_ang": 3.98}, "parts_of_the_energy_eV": {"straining_the_slab": 0.82, "straining_the_adsorbate": 2.24, "between_its_periodic_images_without_the_slab": -0.04, "joining_the_two_in_those_shapes": -5.52}, "rVV10's_term_within_the_whole_eV": -1.09, "bader_charges_e": {"net_on_the_adsorbate's_atoms": 0.64, "at_its_closest_bonds_before_and_after": {"adsorbate Hf (which had bonds to 4 N)": [2.4, 2.54], "surface O (which had bonds to 2 Ge)": [-1.23, -1.31], "adsorbate H (which had bonds to 1 C)": [-0.03, -0.15], "surface Ge (which had bonds to 5 O)": [2.53, 2.41]}}, "dipole_of_the_free_adsorbate_debye": 0.01, "shift_of_the_vacuum_level_on_adsorption_eV": -1.4, "structure": {"about": "In Å, from the slab's nearest atom, with z along the outward normal.", "cell_ang": [[10.619, 0.0, 0.0], [3.333, 10.083, 0.0], [0.0, 0.0, 36.0]], "adsorbate": ["Hf -0.67 3.36 3.40", "C -2.88 3.45 5.65", "N -1.91 2.68 4.90", "C -1.89 1.33 5.46", "H -3.90 3.06 5.52", "H -2.66 3.40 6.73", "H -2.87 4.50 5.36", "H -1.80 1.38 6.55", "H -1.05 0.76 5.10", "H -2.82 0.79 5.23", "C -1.49 6.42 3.02", "N -2.00 5.12 3.17", "C -3.36 5.01 2.95", "H -2.17 7.23 3.31", "H -0.50 6.53 3.46", "H -1.29 6.67 1.91", "H -3.77 4.04 3.23", "H -3.62 5.05 1.81", "H -3.98 5.85 3.31", "C 0.40 4.84 5.87", "N 0.68 4.38 4.52", "C 2.01 4.81 4.13", "H -0.58 4.53 6.20", "H 0.45 5.94 5.93", "H 1.14 4.45 6.58", "H 2.28 4.44 3.14", "H 2.09 5.91 4.08", "H 2.76 4.46 4.85", "C 1.89 1.47 3.20", "N 0.46 1.50 3.22", "C -0.12 0.29 2.91", "H 2.32 2.22 3.86", "H 2.31 0.48 3.42", "H 2.30 1.72 2.18", "H -1.21 0.28 2.99", "H 0.05 0.00 1.77", "H 0.34 -0.60 3.35"], "nearest_atoms_of_the_slab": ["Ge 0.00 0.00 0.00", "Ge -3.65 5.04 -0.02", "Ge -1.32 6.73 -0.02", "Ge 2.33 1.69 -0.06", "O 2.82 5.89 1.39", "O -1.77 2.56 1.41", "O 0.44 4.17 1.42", "O 1.88 -0.08 0.17", "O -3.17 6.84 0.17", "O 0.49 1.82 0.15", "O -0.52 -1.81 0.17", "O -1.79 4.93 0.13", "O -4.14 3.23 0.19", "O -5.53 5.12 0.19", "O -1.88 0.11 0.18", "O 0.55 6.62 0.19", "O -0.80 8.53 0.20", "O 2.80 3.47 0.23", "O 4.18 1.60 0.22", "O -3.13 9.24 1.39", "Ge 1.67 5.06 0.30", "O -5.48 7.57 1.37", "Ge -0.66 3.37 0.18", "O -4.14 0.85 1.41", "Ge -2.33 -1.67 -0.11", "Ge -5.97 3.36 -0.10", "Ge -3.00 1.67 0.31", "O -0.01 0.00 -1.84"]}}, "orbital_levels_from_the_vacuum_eV": {"about": "A thin slab's edges differ from a thick crystal's, and may be those of either face. An empty level within 1.2 eV of the vacuum is left out.", "r²SCAN+rVV10": {"clean_slab_over_the_whole_zone": {"highest_filled": -8.26, "lowest_empty": -5.97}, "free_adsorbate": {"highest_filled": -4.74}, "with_the_adsorbate_on_the_mesh": {"highest_filled": -4.91, "lowest_empty": -4.49, "shares_of_those_on_the_adsorbate": [0.99, 0.04]}}, "HSE06": {"clean_slab_over_the_whole_zone": {"highest_filled": -9.12, "lowest_empty": -5.63}, "free_adsorbate": {"highest_filled": -5.38}, "with_the_adsorbate_on_the_mesh": {"highest_filled": -5.51, "lowest_empty": -4.34, "shares_of_those_on_the_adsorbate": [0.99, 0.03]}}}, "runs_below": "They are those on the slab with its adsorbate, and any that ran out of memory. The references' had like inputs, and are left out with their warnings. The first steps were stopped after six on purpose, which the DFT code can call a failure.", "run_times": ["run in the DFT code that needed more memory, 3 runs: 73 to 1,631 s each on 8 vCPUs (AMD EPYC, Intel Xeon).", "relaxations with a learned potential, and not DFT (181 atoms): 57 s on one shared H100.", "search for poses with the learned potential PET-MAD-S 1.6.0 and D3 (181 atoms): 2,799 s on 16 vCPUs (AMD EPYC).", "r²SCAN+rVV10 first steps from several poses in the DFT code, 4 runs (181 atoms): 492 to 753 s each on 8 vCPUs (AMD EPYC, Intel Xeon).", "r²SCAN+rVV10 relaxation, 4 runs (181 atoms): 301 to 1,063 s each on 8 vCPUs (AMD EPYC, Intel Xeon).", "r²SCAN+rVV10 single point, 2 runs (181 atoms): 376 to 572 s each on 8 vCPUs (Intel Xeon).", "rev-vdW-DF2 and RPBE single points, 2 runs (181 atoms): 107 to 145 s each on 8 vCPUs (Intel Xeon).", "HSE06 single point, 2 runs (181 atoms): 1,127 to 1,475 s each on 8 vCPUs (Intel Xeon).", "ωB97M-V single point, 2 runs (181 atoms): 995 to 1,812 s each on 16 vCPUs (AMD EPYC, Intel Xeon)."]}